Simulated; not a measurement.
{"formula": "HoNiSb", "space_group": "F-43m", "property": "relaxed structure and ground state", "method": {"name": "LDA", "program": "our DFT code", "in_general": "The crystal is relaxed with density functional theory in our DFT code, a plane-wave PAW code, using LDA, the local density approximation, with spin. DFT starts from a learned potential's guess (PET-MAD or PET-OMat) where that lies near the starting structure, and from the starting structure too where the guess goes far. A few collinear magnetic orders are tried wherever a moment survives, and the relaxation keeps the starting symmetry unless such an order lowers it. All this is at 0 K, for perfectly ordered crystals, without zero-point energy, spin–orbit coupling, a Hubbard U or long-range dispersion forces.", "caveats": ["Holding 4f in the core can leave false steps in formation energy against La and Lu, which keep it in the valence. We haven't measured them in LDA. A frozen 4f shell overstates the lanthanides' contraction. In our r²SCAN tests against measured cells, insulators' volumes were typically 2% too large with Pr or Nd and 1 to 2% too small with Dy to Tm, against 0.5% too large with Y, La or Lu.", "Its PAW files were made for PBE, and in tests two programs' LDA formation energies typically differed by 0.01 eV per atom, and by 0.02 in oxides.", "Our PAW files hold the 4f electrons of Ho in the core, as those of a trivalent ion, so its 4f moments and levels are left out unless a method treats that shell by name."]}, "notes": ["Ho is calculated as trivalent, with its 4f electrons held in the core, so their moment and levels are left out. Its PAW file is pslibrary's, regenerated by Quantum ESPRESSO 7.5's atomic code with an added f projector that was set by agreement with VASP.", "Holding 4f in the core can leave false steps in formation energy against La and Lu, which keep it in the valence. We haven't measured them in LDA. A frozen 4f shell overstates the lanthanides' contraction. In our r²SCAN tests against measured cells, insulators' volumes were typically 2% too large with Pr or Nd and 1 to 2% too small with Dy to Tm, against 0.5% too large with Y, La or Lu."], "structure": {"cell": {"a": 6.171}, "sites": [["Ho", "4a", 0, 0, 0], ["Ni", "4c", 0.25, 0.25, 0.25], ["Sb", "4b", 0.5, 0.5, 0.5]], "relaxed_in": "LDA", "starting_structure": "a measured one from the Crystallography Open Database", "before_relaxation": {"space_group": "F-43m", "cell": {"a": 6.29}, "sites": [["Ho", "4a", 0, 0, 0], ["Ni", "4c", 0.25, 0.25, 0.25], ["Sb", "4b", 0.5, 0.5, 0.5]]}}, "values": {"volume_Å3_per_atom": 19.58, "density_g_per_cm3": 9.76, "formation_energy_eV_per_atom": -0.992, "band_gap_eV": 0.32, "least_direct_gap_eV": 1.31, "magnetic_order_without_4f_moments": "none"}, "measured": ["Measured at an unlisted temperature: a = 6.290 Å (Proc. Rare Earth Res. Conf., 11th 2, 642, 1974; COD 1537832). The relaxed volume is 5.6% smaller."], "notes_on_the_results": {"notes": ["Relaxed HoNiSb: space group F-43m, 3 atoms in the primitive cell, 19.58 Å³ per atom, 9.76 g/cm³", "Neighbours: Ho has 4 Ni at 2.67 Å and 6 Sb at 3.09 Å. Ni has 4 Sb at 2.67 Å and 4 Ho at 2.67 Å. Sb has 4 Ni at 2.67 Å and 6 Ho at 3.09 Å.", "Formation energy: −0.992 eV per atom, from hcp Ho (space group P6_3/mmc), ferromagnetic fcc Ni (space group Fm-3m) and rhombohedral Sb (space group R-3m).", "Magnetism: no moments survive from a start with parallel spins. Ho's 4f moment is left out, since its 4f electrons are held in the core.", "Band gap (LDA): 0.32 eV, indirect, from Γ to X. The least direct gap is 1.31 eV, at a point near k = (0.17, 0.06, 0). Here k is in the reciprocal axes of the conventional cell."]}, "run_times": {"this_calculation": ["The learned potential PET-OMat, first guess at the structure, which DFT may not use (3 atoms): 7 s on 4 vCPUs (Intel Xeon).", "Our DFT code, LDA single point, 5 runs (3 atoms): from 2 s (6×6×6 k-mesh, light settings) to 5 s (6×6×6 k-mesh, spin-polarised) on 4 vCPUs (Intel Xeon), summing to 16 s.", "Our DFT code, LDA relaxation (3 atoms, 7×7×7 k-mesh, 5 steps): 9 s on 4 vCPUs (Intel Xeon).", "Our DFT code, LDA single point with band energies, 3 runs (3 atoms, 7×7×7 k-mesh): from 3 s (bands at 11 k-points) to 5 s (bands at 73 k-points) on 4 vCPUs (Intel Xeon), summing to 11 s.", "Together these used 2.9 vCPU-minutes."]}}